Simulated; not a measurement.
{"formula": "KLiFeCl4", "space_group": "P2_1", "property": "relaxed structure and formation energy", "method": {"name": "r²SCAN+U+rVV10 (U = 2.5 eV on Fe)", "program": "dft", "known_error": "On oxides and halides with a U in our tests, it missed measured formation enthalpies by 0.03 eV per atom and volumes by 2% on average. Its competing phases and elements may have used any of our builds. Put on one zero, their energies agreed within 0.13 meV per atom in nine of ten, but about one magnetic run in fifty ended in another state."}, "notes": ["DFT took every step of the relaxation. No distortion of lower symmetry was looked for, except any that an order of spins or orbitals brings, so the crystal may be unstable against one.", "The hull is built from a list of measured and predicted phases of these elements, in the same method. Most of those were relaxed by a learned potential and then loosely by DFT, which in a few left the potential's cell as it was.", "The energies of the metals with a U, and of O₂, F₂ and Cl₂, each have a shift that is fitted to measured formation enthalpies.", "A label such as Cl1 counts that element's sites, in the structure's order.", "The formation energy is relative to bcc K, bcc Li, Fe's fitted energy and Cl₂'s fitted energy.", "Our list of phases has no other structure of this formula, so none was compared.", "In our tests on five chlorides and bromides, the gap in r²SCAN with a U was up to 1.5 eV too narrow.", "r²SCAN+U+rVV10 can choose the wrong magnetic order, or give one to a crystal that really has none.", "With a U, an order of the d orbitals can distort a crystal far more than it really does."], "caution": "Some of these results are doubtful; see the notes after them.", "values": {"formation_energy_eV_per_atom": -1.719, "energy_above_hull_meV_per_atom": 67, "band_gap_eV": 3.22, "gap_is_direct": true, "least_direct_gap_eV": 3.22, "density_g_per_cm3": 2.54, "volume_Å3_per_atom": 22.78, "magnetic_order": "antiferromagnetic", "kind_of_order_is_decided_in_this_method": true, "net_moment_μB_per_formula_unit": 0.0, "dimensions_of_bonding": 3, "is_polar": true, "nearest_neighbours_Å": {"Fe–Cl": 2.38, "Li–Cl": 2.46, "K–Cl": 3.04}, "neighbours": {"K": "7 Cl (6 at 3.04 to 3.31 and 1 at 3.86 Å) and 1 Fe at 3.85 Å [2 more Cl at 4.03 to 4.12 Å]", "Li": "6 Cl at 2.46 to 2.70 Å [LiCl₆ octahedron, angles 83 to 99°]", "Fe": "6 Cl at 2.38 to 2.63 Å [FeCl₆ octahedron, uneven bonds, angles 85 to 95°]", "Cl1": "2 Fe at 2.46 and 2.63 Å, 2 Li at 2.54 and 2.57 Å and 1 K at 3.08 Å", "Cl2": "1 Li at 2.46 Å, 1 Fe at 2.50 Å and 3 K (1 at 3.17, 1 at 3.24 and 1 at 3.31 Å)", "Cl3": "1 Fe at 2.38 Å, 1 Li at 2.48 Å and 3 K (1 at 3.04, 1 at 3.13 and 1 at 3.86 Å)", "Cl4": "2 Li at 2.48 and 2.70 Å and 2 Fe at 2.50 and 2.57 Å"}, "shortest_distances_of_other_pairs_Å": {"Li–Fe": 2.99, "K–Li": 3.93}, "lowest_mixture_of_other_formulas": [{"formula": "KFeCl3", "space_group": "Pnma", "share_of_atoms": 0.714, "formation_energy_eV_per_atom": -1.671, "structure_is_from": "the Materials Project"}, {"formula": "LiCl", "space_group": "Fm-3m", "share_of_atoms": 0.286, "formation_energy_eV_per_atom": -2.07, "structure_is_from": "the Materials Project"}], "energy_above_that_mixture_meV_per_atom": 67}, "structure": {"cell": {"a": 6.053, "b": 6.176, "c": 8.775, "beta": 103.57}, "sites": [["K", "2a", 0.2078, 0, 0.445], ["Li", "2a", 0.2086, 0.8681, 0.8837], ["Fe", "2a", 0.2949, 0.3617, 0.1061], ["Cl", "2a", 0.0208, 0.0271, 0.0881], ["Cl", "2a", 0.1185, 0.494, 0.3198], ["Cl", "2a", 0.4131, 0.6859, 0.7062], ["Cl", "2a", 0.4599, 0.1871, 0.8916]], "relaxed_in": "r²SCAN+U+rVV10 (U = 2.5 eV on Fe)", "before_relaxation": {"source": "a calculated one from the Alexandria database", "space_group": "P2_1/m", "cell": {"a": 6.183, "b": 8.148, "c": 8.34, "beta": 102.53}, "sites": [["K", "2e", 0.2009, 0.25, 0.106], ["Li", "2e", 0.2841, 0.25, 0.6808], ["Fe", "2e", 0.7816, 0.25, 0.6945], ["Cl", "2e", 0.4919, 0.25, 0.4728], ["Cl", "2e", 0.6003, 0.25, 0.9105], ["Cl", "4f", 0.0359, 0.0383, 0.7374]]}}, "notes_on_the_results": {"notes": ["The crystal's relaxation began in space group P2_1/m with 14 atoms in the primitive cell, and didn't keep that symmetry.", "Through its 6 Cl, Li shares faces with 2 Fe, edges with 2 Fe, and corners with 4 Li (Li–Cl–Li 134 to 137°). Through its 6 Cl, Fe shares faces with 2 Li, edges with 2 Li, and corners with 4 Fe (Fe–Cl–Fe 132 to 138°). That count leaves out K.", "Started from a learned potential's guess instead, DFT relaxes the crystal into another form, which isn't clearly lower.", "Occupations of the d shells' natural orbitals, out of 1 for each spin, with U = 2.5 eV on Fe: Fe, majority 1.00 × 4, 0.99 and minority 0.99, 0.15, 0.08, 0.03 × 2.", "The electrons with a U may settle in several states, and this is the lowest that a search found in this cell. The orbitals with a U have less symmetry than the starting structure, and the atoms were free to follow.", "The band gap is direct, at the zone-boundary point k = (0.5, 0.5, 0). Here k is in the reciprocal axes of the conventional cell."]}, "run_times": {"relaxation_and_ground_state": ["The learned potential PET-OMat, first guess at the structure, which DFT may not use (14 atoms): 12 s on 4 vCPUs (AMD EPYC).", "r²SCAN+U+rVV10 single point, 17 runs (14 atoms): from 15 s (32 k-points, light settings) to 94 s (36 k-points, spin-polarised) on 4 vCPUs (Intel Xeon), summing to 15 min.", "r²SCAN+U+rVV10 single point, 44 runs (spin-polarised): from 8 s (14 atoms, 36 k-points, light settings) to 94 s (14 atoms, 120 k-points) on 16 vCPUs, summing to 20 min.", "r²SCAN+U+rVV10 search for the lowest filling of the orbitals, 6 runs (14 atoms, spin-polarised, light settings): from 1.9 min (12 k-points) to 19 min (6 k-points) on 4 vCPUs (Intel Xeon), summing to 64 min.", "r²SCAN+U+rVV10 relaxation, 7 runs (14 atoms, spin-polarised): from 20 s (24 k-points, 2 steps) to 93 s (24 k-points, 18 steps) on 16 vCPUs (Intel Xeon), summing to 4.8 min.", "r²SCAN+U+rVV10 single point with band energies, 2 runs (14 atoms, 120 k-points, spin-polarised): 52 s (bands at 24 k-points) and 2.2 min (bands at 147 k-points) on 16 vCPUs (Intel Xeon).", "Together these used 13 vCPU-hours."]}}